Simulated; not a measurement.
{"property": "capture of carriers at a defect's level", "host": "wurtzite AlN", "formula": "AlN", "space_group": "P6_3mc", "defect": "Ge on a site of Al next to a vacancy of N", "symbol": "Ge_Al–v_N", "level": "(-2/-3)", "series": ["Capture at the levels of Ge_Al–v_N in wurtzite AlN", "Capture at the (-2/-3) level of Ge_Al in wurtzite AlN, alone and with a neighbouring defect", "Capture at the (-2/-3) level of v_N in wurtzite AlN, alone and with a neighbouring defect"], "method": "Every value is calculated by DFT, and not measured, in our plane-wave PAW DFT code. Each is under its method's name: the screened hybrid HSE06; DD-r²SCAN, which is r²SCAN with a share of 1/ε∞ = 0.236 of unscreened exact exchange; the middle-range hybrid HISS; or plain r²SCAN, whose gap is too narrow. The cell has 160 sites, on r²SCAN's lattice, with one mean-value k-point and smooth cutoffs centred on 480 eV (HSE06 and HISS) and 510 eV (DD-r²SCAN and r²SCAN). Each charge's start came from a search of many sites, shapes and spins in r²SCAN and HSE06, on an earlier build. HSE06 relaxed those starts. To find two states that a downhill path joins, one charge's structure is then given the other charge and relaxed. Each method relaxed both states at those spins, and followed each along the line through the minima, with closed shells kept unpolarised. Lower electronic states were searched for at both minima's structures, and not at the other points. The points take a looser SCF tolerance than the default, which moved a test's energy by under 0.2 meV. Where the carrier leaves its orbital on the defect, the difference of the two curves is extended as a straight line. Levels have Kumagai and Oba's correction (Phys. Rev. B 89, 195205), and count from that method's own band edges. The ions beyond the cell are added, as a second vibration that a point charge displaces, to the relaxation energies, Huang–Rhys factors, light, barriers and cross-sections. Cross-sections follow Alkauskas, Yan and Van de Walle (Phys. Rev. B 90, 075202), on each method's anharmonic curves. All take HSE06's electron–phonon coupling with the bands within 26 meV of the edge, uncorrected for the cell's charge, and a point charge's Sommerfeld factor at HSE06's harmonic mean mass. That analysis is by our own code. There is no spin–orbit coupling, dispersion term, vibrational entropy or narrowing of the gap by vibrations.", "lab_check": {"result": "This kind missed most of the marks that were set before it was compared with measurements. Only its levels passed. The figures are HSE06's, mostly for Si, Ge and GaN, and no gate oxide or silicon nitride was checked.", "levels": "Passed in HSE06 and DD-r²SCAN, and missed in the other two. 55 of 57 were found, and missed by 0.13 eV on average (10% of the gap), and by up to 0.67. DD-r²SCAN's missed by 0.13, HISS's by 0.18 and r²SCAN's by 0.28. Differences within a host missed by 0.14 eV, which is 90% of their mean size, though those over 0.2 eV had the right sign in 93% of pairs. The only three in oxides (Ga₂O₃ and ZnO) were all about 0.4 eV too shallow (34 to 71% of their depth). HSE06's gaps of GaN and AlN are 8% too narrow, and the other hybrids' 5 to 16% too wide. Oxides' gaps may be further off.", "relaxation_energies": "Missed. 20 were too large by 0.17 eV on average (53% of the measured mean), as an offset and not a factor, and the other hybrids' were larger still. In GaN about 0.07 eV of that comes from how the measured ones are defined. Changes within a host were good to 28%, and those over 0.1 eV had the right sign in 96% of pairs. Ten phonon energies were 37% too low, largely as they leave out the ions beyond the cell.", "light": "Missed. All 16 energies were too low, by 0.45 eV on average (17%; DD-r²SCAN's missed by 12% and HISS's by 11%) and by up to 1.3 in ZnO, though changes over 0.2 eV within a host all had the right sign. Ten widths in GaN were within 11% on average, but their order was unreliable.", "cross_sections": "Missed badly. 30 of 44 got a value. The 16 that release under three times their relaxation energy were off by a median factor of 10, and by up to 10⁵. The other 14 were off by a median factor of about 6,000, and by up to 10¹⁰ or more, nearly all too low, as were all 7 at attractive centres.", "barriers": "Missed. The cross-sections' own had a value for only 11, which missed by 0.02 eV on average, or as much as their size. Of the 16 classical barriers on the curves, 8 were under 0.1 eV, and the rest were 0.12 to 2.3 eV. So a high barrier or a small cross-section here doesn't show that the real capture is slow."}, "known_error": "A random sample, of 69 levels of 25 defects, was repeated in HSE06 in a cell about twice as large, at one k-point. In gaps over 2 eV the levels moved by 0.3% of the gap on average, the relaxation energies by 1.5% of their mean and the barriers by 5% of theirs. In narrower gaps those were 1.3%, 7% and 27%, the last mostly in a few cases. Cross-sections typically moved under twofold, but at worst by over 10⁵ (in Ge). By the later, fuller set of those repeats, about one in nine distances between the minima, and one in seven Huang–Rhys factors, moved by 10% or more. Searching 26 crossings in all coordinates changed their barriers by about 20% of their mean, and lowered 5 by over 0.1 eV. In a small cell, VASP's HSE06 repeated 172 sums of the two relaxation energies to 0.3% of their mean in the wider gaps, and to 0.5% in the narrower. In one more it ended in another electronic state, and was 55% higher. A barrier that rests on an extended curve is rough. Searching 61 defects again, with three times the random moves, found a lower state at 7 of their 183 stable charges (4%).", "definitions": "Q is the mass-weighted distance along the straight line from the higher charge's minimum (x = 0) to the lower's (x = 1). A charge's relaxation energy is its energy at the other's structure above its own minimum. Its phonon energy is from the cell's curvature along Q about that minimum, and its Huang–Rhys factor counts the phonons in its relaxation. A barrier on the curves is the least classical energy at which the two states meet, with the carrier at its band's edge. Tunnelling or a crossing off the line can make a real activation energy far lower, and a repulsive centre's field adds to it. Marcus's is (released − λ)²/4λ, for the mean relaxation energy λ, where the two are within twofold. A capture is inverted if it releases more than the final charge's relaxation energy. Light's energies are vertical ones, between the level and that band's edge. They're given where they lie in the gap and both charges keep the carrier on the defect, and don't show that it glows. A width is at half height, for a Gaussian. It takes one vibration along the line for all those in the cell, and so is narrower than they would give wherever soft and stiff ones both take part. A cross-section is for direct capture by many phonons alone, into one final structure, and is the coefficient over √(3kT/m), with the density-of-states mass. It leaves out capture through excited or hydrogen-like states, other vibrations, Auger capture and light, so a real one can be far larger. The carrier is taken to be in its band, though many oxides trap holes by themselves. A host's atom between the sites, with an empty site beside it, has sometimes just swung aside by about 1 Å, with its bonds whole. A small v is a vacancy.", "band_gap_eV": {"HSE06": 5.59, "DD-r²SCAN": 6.65, "HISS": 6.62, "r²SCAN": 4.91}, "level_above_valence_band_eV": {"HSE06": 4.78, "DD-r²SCAN": 5.17, "HISS": 5.21, "r²SCAN": 4.15}, "distance_between_the_minima_u½Å": {"HSE06": 2.57, "DD-r²SCAN": 2.7, "HISS": 2.93, "r²SCAN": 2.41}, "longest_move_of_an_atom_Å": {"HSE06": 0.31, "DD-r²SCAN": 0.34, "HISS": 0.37, "r²SCAN": 0.38}, "part_of_each_relaxation_energy_from_ions_beyond_the_cell_eV": 0.2, "states": [{"charge": -2, "net_spin_μB": 0, "structure_in_HSE06": "One Ge lies 0.87 Å from a 4-fold site of N, with 3 N at 2.27 to 2.84 Å and 4 Al at 2.37 to 2.92 Å. A 4-fold site of Al is empty, 1.04 Å from the Ge.", "relaxation_energy_eV": {"HSE06": 0.8, "DD-r²SCAN": 0.83, "HISS": 0.87, "r²SCAN": 0.76}, "phonon_energy_meV": {"HSE06": 30, "DD-r²SCAN": 30, "HISS": 31, "r²SCAN": 33}, "Huang_Rhys_factor": {"HSE06": 22.0, "DD-r²SCAN": 23.0, "HISS": 24.0, "r²SCAN": 19.0}}, {"charge": -3, "net_spin_μB": 1, "structure_in_HSE06": "One Ge lies 0.79 Å from a 4-fold site of N, with 4 Al at 2.34 to 2.77 Å and 3 N at 2.72 to 3.00 Å. A 4-fold site of Al is empty, 1.10 Å from the Ge. Of the host's other atoms, these have drawn together: N–Al from 3.08 to 2.15 Å.", "relaxation_energy_eV": {"HSE06": 0.96, "DD-r²SCAN": 1.06, "HISS": 1.15, "r²SCAN": 0.85}, "phonon_energy_meV": {"HSE06": 32, "DD-r²SCAN": 32, "HISS": 31, "r²SCAN": 37}, "Huang_Rhys_factor": {"HSE06": 25.0, "DD-r²SCAN": 29.0, "HISS": 33.0, "r²SCAN": 20.0}}], "electron_capture": {"reaction": "Ge_Al–v_N(-2) + e⁻ → Ge_Al–v_N(-3)", "centre": "repulsive", "energy_released_eV": {"HSE06": 0.81, "DD-r²SCAN": 1.48, "HISS": 1.4, "r²SCAN": 0.75}, "barrier_on_the_curves_eV": {"HSE06": 0.01, "DD-r²SCAN": 0.04, "HISS": 0.01, "r²SCAN": 0.0}, "Marcus's_barrier_eV": {"HSE06": 0.0, "DD-r²SCAN": 0.08, "HISS": 0.04, "r²SCAN": 0.0}, "emitted_light_eV": {"DD-r²SCAN": 0.42, "HISS": 0.25}, "absorbed_light_that_frees_the_carrier_eV": {"HSE06": 1.62, "DD-r²SCAN": 2.31, "HISS": 2.28, "r²SCAN": 1.51}, "direct_multiphonon_cross_section_at_300_K_cm²": {"HSE06": 6.9e-20, "DD-r²SCAN": 3.4e-20, "HISS": 7.5e-20, "r²SCAN": 7.6e-20}, "its_range_among_the_hybrids_in_decades": 0.3, "in_HSE06": {"coupling_eV_per_u½Å": 0.0096, "coupling_taken_at": "Ge_Al–v_N(-3)", "Sommerfeld_factor_at_300_K": 0.00012, "coefficient_at_300_K_cm³_per_s": 1.5e-12, "cross_section_cm²": {"150 K": 5.2e-21, "450 K": 2.1e-19}, "its_activation_energy_near_300_K_eV": 0.08}}, "hole_capture": {"reaction": "Ge_Al–v_N(-3) + h⁺ → Ge_Al–v_N(-2)", "centre": "attractive", "energy_released_eV": {"HSE06": 4.78, "DD-r²SCAN": 5.17, "HISS": 5.21, "r²SCAN": 4.15}, "barrier_on_the_curves_eV": {"HSE06": "over 2.5", "DD-r²SCAN": "over 2.5", "HISS": "over 2.5", "r²SCAN": "over 2.5"}, "Marcus's_barrier_eV": {"HSE06": "over 2.5", "DD-r²SCAN": "over 2.5", "HISS": "over 2.5", "r²SCAN": "over 2.5"}, "emitted_light_eV": {"HSE06": 3.98, "DD-r²SCAN": 4.34, "HISS": 4.34, "r²SCAN": 3.39}, "its_width_at_0_K_eV": {"HSE06": 0.45, "DD-r²SCAN": 0.45, "HISS": 0.44, "r²SCAN": 0.44}, "absorbed_light_that_frees_the_carrier_eV": {"DD-r²SCAN": 6.23, "HISS": 6.36}, "doubts_on_the_cross_section": "In HSE06 the capture releases over three times its relaxation energy, where one vibration gives far too little, and other routes usually take over. An attractive centre often captures much faster through its hydrogen-like states.", "direct_multiphonon_cross_section_at_300_K_cm²": {"HSE06": "under 1e-24", "DD-r²SCAN": "under 1e-24", "HISS": "under 1e-24", "r²SCAN": "under 1e-24"}, "in_HSE06": {"coupling_eV_per_u½Å": 0.011, "coupling_taken_at": "Ge_Al–v_N(-2)", "Sommerfeld_factor_at_300_K": 47.0}}, "agreement_between_methods": {"the_level_lies": {"in the gap's upper half": "HSE06, DD-r²SCAN, HISS and r²SCAN"}, "the_lower_barrier_on_the_curves_is": {"the electron's": "HSE06, DD-r²SCAN, HISS and r²SCAN"}, "the_electron's_capture_is": {"not inverted": "HSE06 and r²SCAN", "inverted": "DD-r²SCAN and HISS"}, "the_hole's_capture_is": {"inverted": "HSE06, DD-r²SCAN, HISS and r²SCAN"}, "range_of_λ_among_the_hybrids_as_percent_of_its_mean": 14}, "atoms_in_HSE06": {"orbital_that_takes_the_carrier": "By Löwdin's projections at x = 0.5 and one k-point, which can make like atoms differ, it has 40% on Ge1 (mostly p), 11% on N1 (mostly p), 9% on Al3 (mostly p), 7% on N2 (mostly p) and 7% on Al1 (mostly p), and 2% on the half of the atoms that is furthest from the defect.", "bonds_and_near_distances_that_change_most_Å_from_-2_to_-3": ["N1–Ge1 2.267 → 2.728", "N3–Al6 2.488 → 2.149", "Al4–Ge1 2.916 → 2.773", "Al6–N4 2.017 → 2.139", "Al3–Ge1 2.438 → 2.340", "Al5–N1 1.889 → 1.792"], "columns": "atom | place at x = 0, in Å from the defect's middle | move to x = 1, in Å | moments at x = 0 and 1, in μB | Bader charges likewise", "nearest_atoms": ["Ge1 | -0.45 -0.19 -0.18 | -0.02 -0.15 0.06 | 0.00 0.37 | -1.45 -1.98", "N1 | 0.39 1.90 -0.43 | 0.07 0.30 -0.05 | 0.00 0.08 | -2.26 -2.38", "N2 | 2.15 -0.79 -0.48 | 0.04 -0.02 0.00 | 0.00 0.09 | -2.36 -2.37", "N3 | 0.45 0.20 2.49 | 0.02 0.01 0.19 | 0.00 0.02 | -2.41 -2.46", "Al1 | -2.71 0.36 0.28 | 0.02 -0.05 -0.03 | 0.00 0.09 | 2.36 2.34", "Al2 | -1.03 -0.64 -2.46 | -0.01 -0.03 0.07 | 0.00 0.04 | 2.36 2.35", "Al3 | -0.94 -2.54 0.27 | -0.08 -0.05 -0.02 | 0.00 0.09 | 2.35 2.34", "Al4 | -1.12 -0.69 2.62 | 0.01 -0.01 -0.06 | 0.00 0.01 | 2.48 2.48", "Al5 | 1.95 2.78 0.18 | 0.04 0.10 -0.01 | 0.00 0.01 | 2.48 2.48", "Al6 | 0.44 0.19 4.98 | 0.00 0.00 -0.15 | 0.00 0.00 | 2.49 2.49", "N4 | 0.44 0.20 7.00 | 0.00 0.00 -0.03 | 0.00 0.00 | -2.48 -2.47"]}, "curves_in_HSE06": {"columns": "x | Q in u½Å | the cell's energy in eV above its own minimum, of Ge_Al–v_N(-2) | of Ge_Al–v_N(-3). Brackets mark a point that the curve leaves out, as one charge's electrons are changing their state there or before it, and a dash one that wasn't obtained.", "points": ["-1.34 | -3.44 | 2.687 | –", "-1.08 | -2.79 | 1.474 | (3.584)", "-0.80 | -2.05 | 0.667 | 2.539", "-0.46 | -1.19 | 0.188 | 1.638", "0.00 | 0.00 | 0.000 | 0.763", "0.25 | 0.64 | 0.043 | 0.433", "0.50 | 1.29 | 0.161 | 0.195", "0.75 | 1.93 | 0.347 | 0.050", "1.00 | 2.57 | 0.604 | 0.000", "1.42 | 3.66 | 1.224 | 0.156", "1.82 | 4.67 | 2.080 | 0.636", "2.17 | 5.58 | 3.193 | 1.452", "2.50 | 6.42 | 4.652 | 2.669"]}, "host_crystal": {"primitive_cell_Å": ["3.1071 0.0000 0.0000", "-1.5536 2.6908 0.0000", "0.0000 0.0000 4.9789"], "supercell_matrix": [[-4, 0, 0], [1, -2, 2], [2, 5, 0]], "nearest_image_Å": 12.4, "means_over_directions_in_r²SCAN": {"optical_permittivity": 4.24, "static_permittivity": 8.23, "mean_longitudinal_optical_phonon_meV": 113}, "masses_of_one_band_and_valley_in_HSE06": {"electron": {"density_of_states": 0.3, "harmonic_mean": 0.3}, "hole": {"density_of_states": 1.6, "harmonic_mean": 0.64}}}, "run_times": ["HSE06 relaxation and search for lower electronic states in our DFT code, 3 runs (159 atoms): 18 to 25 s each on one H100.", "HSE06 in our DFT code: both charges' relaxations, the points of both curves, and the searches for lower electronic states (159 atoms): 133 s on one H100.", "HSE06 relaxation of the perfect supercell, and band edges in the primitive cell, in our DFT code (160 atoms): 16 s on one H200.", "HSE06 electron–phonon couplings with the band edges in our DFT code (159 atoms): 100 s on one H100.", "DD-r²SCAN in our DFT code: both charges' relaxations, the points of both curves, and the searches for lower electronic states (159 atoms): 157 s on one H100.", "DD-r²SCAN relaxation of the perfect supercell, and band edges in the primitive cell, in our DFT code (160 atoms): 17 s on one H200.", "HISS in our DFT code: both charges' relaxations, the points of both curves, and the searches for lower electronic states (159 atoms): 259 s on one H100.", "HISS relaxation of the perfect supercell, and band edges in the primitive cell, in our DFT code (160 atoms): 34 s on one H200.", "r²SCAN in our DFT code: both charges' relaxations, the points of both curves, and the searches for lower electronic states (159 atoms): 624 s on 32 vCPUs (AMD EPYC 9755).", "r²SCAN relaxation of the perfect supercell, and band edges in the primitive cell, in our DFT code (160 atoms): 12 s on one H200."]}